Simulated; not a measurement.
{"formula": "Mg3Ge2", "space_group": "P4_32_12", "property": "band gap", "method": {"name": "HSE06, without phonons or spin–orbit coupling", "program": "dft", "known_error": "In our tests HSE06 closed several narrow gaps, of up to 0.3 eV, and an optical one of 0.75 eV. A zero can also be false where the real crystal has a lower symmetry."}, "values": {"band_gap_eV": 0.0}, "structure": {"cell": {"a": 5.34, "c": 13.764}, "sites": [["Mg", "4a", 0.1329, 0.1329, 0], ["Mg", "8b", 0.0988, 0.3737, 0.3847], ["Ge", "8b", 0.1061, 0.1804, 0.8023]], "relaxed_in": "r²SCAN", "starting_structure": "a guess, made by putting other elements into a known structure and scaling its cell"}, "ground_state": {"method": "r²SCAN", "program": "dft", "energy_above_hull_meV_per_atom": 184, "band_gap_eV": 0.0, "magnetic_order": "none"}, "notes_on_the_results": {"notes": ["The valence and conduction bands overlap, by at least 0.57 eV."]}, "run_times": {"this_property": ["HSE06 single point with band energies (20 atoms, 36 k-points, bands at 10 k-points): 61 s on 16 vCPUs (AMD EPYC)."]}}